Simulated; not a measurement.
{"formula": "Tl4CrPu3S8", "space_group": "R-3m", "property": "relaxed structure and formation energy", "method": {"name": "r²SCAN+rVV10", "program": "dft", "known_error": "On compounds of Pa to Cm in our tests, with or without rVV10, it missed over 50 measured formation enthalpies by 0.07 to 0.08 eV per atom and 147 volumes by 2.2% on average."}, "notes": ["A learned potential took the relaxation's first steps, and DFT finished it. No distortion of lower symmetry was looked for, except any that an order of spins or orbitals brings, so the crystal may be unstable against one.", "The values with spin–orbit coupling rest on a further run, with no atom moved and the spins started along c. All the others leave it out. With Pa to Cm we haven't tested the coupling's effect on the formation energy against measurement, and it can differ much between functionals and between programs.", "The hull is built from a list of measured and predicted phases of these elements, in the same method. Most of those were relaxed by a learned potential and then loosely by DFT, which in a few left the potential's cell as it was.", "In our tests the cohesive energies of 22 transition metals missed by 0.4 eV per atom on average, and a compound carries its elements' errors in proportion.", "In our tests the cohesive energies of Th to Cm missed by up to 1 eV per atom.", "Without spin–orbit coupling, which lowers free atoms of Tl, Pb, Bi and Po, the cohesive energy is too high.", "The density takes Pu's mass number as 244.", "A label such as Tl1 counts that element's sites, in the structure's order.", "Our list of phases has no other structure of this formula, so none was compared.", "A partly filled 5f shell has several states in r²SCAN, and a calculation can end in one that is up to 0.1 eV per atom above the lowest, with another gap and another ranking of the magnetic orders.", "The moments on plutonium are the spins alone, without the orbital moment, which opposes the spin and is usually as large or larger. The real moments on plutonium, and their order, may be quite different, or they may vanish. With five 5f electrons plutonium's real moment is about 1 μB at most, and with six it is zero, so a larger spin here doesn't mean a larger real moment.", "Plutonium has no stable isotope, so this crystal is radioactive.", "Whether the band gap is direct is left open, since the calculated cell is nearly 4 copies of a smaller one, whose bands it folds together. r²SCAN puts the filled 5f levels of plutonium too high and the empty ones too low, so the real gap may be much wider than r²SCAN's.", "With spin–orbit coupling a gap in r²SCAN+rVV10 is usually too narrow, so it needn't be nearer the real one than the gap without.", "r²SCAN+rVV10 can choose the wrong magnetic order, or give one to a crystal that really has none."], "values": {"formation_energy_eV_per_atom": -1.307, "energy_above_hull_meV_per_atom": 44, "cohesive_energy_eV_per_atom": 4.36, "band_gap_eV": 0.12, "density_g_per_cm3": 7.64, "volume_Å3_per_atom": 25.25, "magnetic_order": "ferromagnetic", "kind_of_order_is_decided_in_this_method": true, "net_moment_μB_per_formula_unit": 18.0, "formation_energy_with_spin_orbit_eV_per_atom": -1.262, "band_gap_with_spin_orbit_eV": 0.0, "dimensions_of_bonding": 3, "is_polar": false, "nearest_neighbours_Å": {"Cr–S": 2.54, "Pu–S": 2.75, "Tl–S": 3.16}, "neighbours": {"Tl1": "6 S at 3.37 Å [TlS₆ octahedron, angles 79 to 101°]", "Tl2": "6 S (2 at 3.16 and 4 at 3.18 Å)", "Cr": "6 S at 2.54 Å [CrS₆ octahedron]", "Pu": "6 S (2 at 2.75 and 4 at 2.77 Å) [PuS₆ octahedron, angles 79 to 101°]", "S1": "3 Pu at 2.75 Å and 3 Tl at 3.16 Å", "S2": "1 Cr at 2.54 Å, 2 Pu at 2.77 Å and 3 Tl (2 at 3.18 and 1 at 3.37 Å)"}, "shortest_distances_of_other_pairs_Å": {"Tl–Tl": 3.97, "Cr–Pu": 3.97, "Pu–Pu": 3.97}, "lowest_mixture_of_other_formulas": [{"formula": "TlPuS2", "space_group": "R-3m", "share_of_atoms": 0.667, "formation_energy_eV_per_atom": -1.515, "structure_is_from": "Alexandria"}, {"formula": "TlCr3S5", "space_group": "C2/m", "share_of_atoms": 0.188, "formation_energy_eV_per_atom": -0.998, "structure_is_from": "the Materials Project"}, {"formula": "Tl3PuS3", "space_group": "P2_1/m", "share_of_atoms": 0.146, "formation_energy_eV_per_atom": -1.05, "structure_is_from": "Alexandria"}], "energy_above_that_mixture_meV_per_atom": 44}, "structure": {"cell": {"a": 7.947, "c": 22.159}, "sites": [["Tl", "3a", 0, 0, 0], ["Tl", "9e", 0.5, 0, 0], ["Cr", "3b", 0, 0, 0.5], ["Pu", "9d", 0.5, 0, 0.5], ["S", "6c", 0, 0, 0.2353], ["S", "18h", 0.1536, 0.8464, 0.5635]], "relaxed_in": "r²SCAN+rVV10", "before_relaxation": {"source": "a calculated one from the Alexandria database", "space_group": "R-3m", "cell": {"a": 7.93, "c": 22.389}, "sites": [["Tl", "3a", 0, 0, 0], ["Tl", "9e", 0.5, 0, 0], ["Cr", "3b", 0, 0, 0.5], ["Pu", "9d", 0.5, 0, 0.5], ["S", "6c", 0, 0, 0.2327], ["S", "18h", 0.1561, 0.8439, 0.5623]]}}, "notes_on_the_results": {"notes": ["Through its 6 S, Tl1 shares edges with 6 Tl and 6 Pu, and corners with 6 Cr. Through its 6 S, Tl2 shares edges with 6 Tl, 2 Cr and 4 Pu, and corners with 6 Pu. Through its 6 S, Cr shares edges with 6 Tl and 6 Pu, and corners with 6 Tl. Through its 6 S, Pu shares edges with 6 Tl, 2 Cr and 4 Pu, and corners with 6 Tl.", "The formation energy is relative to hcp Tl, antiferromagnetic bcc Cr, distorted δ-Pu (not its usual form, antiferromagnetic in r²SCAN+rVV10, unlike the real metal) and orthorhombic S₈.", "With spin–orbit coupling it has no gap, as the valence and conduction bands, of both spins together, touch."]}, "run_times": {"relaxation_and_ground_state": ["The learned potential PET-OMat, first guess at the structure, which DFT may not use (16 atoms): 7 s on 4 vCPUs (Intel Xeon).", "r²SCAN+rVV10 single point (16 atoms, 25 k-points, spin-polarised): 1.8 min on 4 vCPUs (Intel Xeon).", "r²SCAN+rVV10 single point, 11 runs (spin-polarised): from 26 s (16 atoms, 4×4×4 k-mesh, light settings) to 5.6 min (64 atoms, 16 k-points, light settings) on 16 vCPUs (Intel Xeon), summing to 22 min.", "r²SCAN+rVV10 relaxation, 3 runs (spin-polarised): from 77 s (16 atoms, 100 k-points, 2 steps) to 3.4 min (16 atoms, 4×4×4 k-mesh, 9 steps) on 16 vCPUs (Intel Xeon), summing to 6.3 min.", "r²SCAN+rVV10 single point with band energies, 4 runs (16 atoms, spin-polarised): from 50 s (50 k-points, bands at 11 k-points) to 83 s (100 k-points, bands at 37 k-points) on 16 vCPUs (Intel Xeon), summing to 4.6 min.", "r²SCAN+rVV10+SOC single point with band energies, 2 runs (16 atoms, 50 k-points): 13 min (with a search for the band edges over many further k-points) and 15 min (bands at 11 k-points) on 16 vCPUs (Intel Xeon).", "Together these used 16 vCPU-hours."]}}